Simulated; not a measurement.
{"formula": "Sr2ZnSe3", "space_group": "Pnma", "property": "refractive index and optical absorption", "method": {"name": "r²SCAN+rVV10 by independent particles, moved to HSE06's gap, without excitons, local fields, phonons or spin–orbit coupling", "program": "dft", "known_error": "In our tests on 54 crystals with direct gaps over 1.2 eV, it missed the refractive index measured below the gap by 3% on average, while Abbe numbers were about a quarter too high, and absorption near the edge was often only half the measured."}, "notes": ["The onsets share the error of HSE06's gap. In our tests on 150 semiconductors to which it gave 1 to 4 eV, HSE06 missed the measured gap by 0.3 eV on average, and was up to about 1 eV too narrow in ionic ones.", "The remaining notes are on the crystal's structure and ground state.", "The gap in r²SCAN+rVV10 is typically 20 to 30% too narrow, by our tests."], "caution": "Some of these results are doubtful; see the notes after them.", "values": {"refractive_index_at_long_wavelengths": 2.36, "electronic_permittivity": 5.55, "refractive_index_at_589_nm": 2.49, "refractive_index_at_589_nm_by_polarisation": {"along a": 2.49, "along b": 2.5, "along c": 2.49}, "birefringence_at_long_wavelengths": 0.009, "birefringence_at_589_nm": 0.011, "abbe_number": 13, "onset_of_direct_absorption_at_1_per_μm_eV": 2.97, "onset_above_band_gap_eV": 0.08, "onset_of_direct_absorption_at_10_per_μm_eV": 3.66, "direct_absorption_at_589_nm_per_μm": 0, "efficiency_of_an_ideal_solar_cell_0.5_μm_thick_by_direct_absorption_percent": 4.8}, "structure": {"cell": {"a": 8.796, "b": 4.212, "c": 17.04}, "sites": [["Sr", "4c", 0.0777, 0.25, 0.2143], ["Sr", "4c", 0.2463, 0.25, 0.9592], ["Zn", "4c", 0.1312, 0.25, 0.6351], ["Se", "4c", 0.0066, 0.25, 0.4011], ["Se", "4c", 0.1858, 0.25, 0.7761], ["Se", "4c", 0.3786, 0.25, 0.5712]], "relaxed_in": "r²SCAN+rVV10", "starting_structure": "a calculated one from the Open Quantum Materials Database"}, "ground_state": {"method": "r²SCAN+rVV10", "program": "dft", "energy_above_hull_meV_per_atom": 39, "magnetic_order": "none"}, "notes_on_the_results": {"notes": ["Every transition is moved up by 0.47 eV, which makes the least direct gap 2.89 eV, as in HSE06. That is also its band gap.", "The transition across r²SCAN+rVV10's least direct gap, at Γ, is allowed: its Kane energy 2|p|²/m is 2.06 eV, as a mean over polarisations (0.00 along a, 0.00 along b and 6.2 along c). That is summed over the 2 transitions within about 0.03 eV of the lowest. Another strong transition lies only 0.06 eV higher, and isn't counted.", "Some polarisation reaches 1 per μm at 2.92 eV, and at 3.11 eV all of them do, a spread of 0.19 eV. By axis, it is first reached at 2.97 eV along a, 3.11 eV along b and 2.92 eV along c.", "Up to 10 eV, the mean ε₂, smoothed by 0.1 eV, has a peak of 9.4 at 6.3 eV.", "Sunlight (AM1.5G) offers 2.5 mA/cm² above the band gap of 2.89 eV, of which a film 500 nm thick on a mirror, with no reflection at its front, absorbs 2.0. With only the radiative loss of a perfect absorber with that gap, a film's efficiency would be 4.8%.", "Spin–orbit coupling, which is left out, narrows the band gap by 0.09 eV, and may move the onsets by as much."]}, "run_times": {"this_property": ["HSE06 single point with band energies (24 atoms, 24 k-points, bands at 3 k-points): 42 s on 32 vCPUs (AMD EPYC).", "r²SCAN+rVV10 single point with independent-particle optics (24 atoms, 30 k-points, 314 bands, k·p interpolation between the k-points): 3.6 min on 4 vCPUs (AMD EPYC).", "r²SCAN+rVV10 single point with independent-particle optics (24 atoms, 30 k-points, 1 k-point for the optics, 83 empty bands): 86 s on 4 vCPUs (AMD EPYC).", "Together these used 43 vCPU-minutes."]}}